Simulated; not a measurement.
{"formula": "Zn2Te3O8", "space_group": "C2/c", "property": "point defect", "of": {"defect": "O vacancy", "site": ["O", "8f", 0.0815, 0.0908, 0.3545]}, "method": {"name": "DD-RSH-CAM supercell at one k-point, with the atoms held where r²SCAN left them after a search in PBEsol, and corrected for its size", "program": "VASP 6.6.1, with our DFT code for the band gap and the permittivities, and pydefect 0.10.1 for the correction", "known_error": "Seven anion vacancies' levels were 0.2 eV from measured ones on average."}, "notes": ["VASP then ran DD-RSH-CAM on seven of the defect's structures and on the perfect cell, with the atoms held. Those are the states that were stable in r²SCAN or might become so, and the hybrid hasn't tested any other charge. The valence-band top is the perfect cell's highest level, moved by r²SCAN's step from its k-point to the true top, and the gap of 5.9 eV is DD-RSH-CAM's by our DFT code. These values leave out spin–orbit coupling, which narrows the ground state's gap by 0.03 eV. DD-RSH-CAM's share of exact exchange falls from 100% at short range to 25% at long range, which is the inverse of the crystal's electronic permittivity, and is half way between at 0.4 Å.", "In our tests on nine oxides of Zn, Cd or main-group metals, DD-RSH-CAM's gap was always wider than the measured one, by 0.7 eV on average. So this gap may be too wide, and levels may lie nearer one edge or both than is given.", "The remaining notes are on the crystal's structure and ground state.", "The gap in r²SCAN is typically 20 to 30% too narrow, by our tests."], "caution": "Some of these results are doubtful; see the notes after them.", "structure": {"cell": {"a": 12.696, "b": 5.192, "c": 11.833, "beta": 99.71}, "sites": [["Zn", "8f", 0.2275, 0.2197, 0.3427], ["Te", "4e", 0, 0.8664, 0.25], ["Te", "8f", 0.1368, 0.2035, 0.0534], ["O", "8f", 0.0815, 0.0908, 0.3545], ["O", "8f", 0.1133, 0.1037, 0.6411], ["O", "8f", 0.1971, 0.388, 0.1863], ["O", "8f", 0.2355, 0.5179, 0.4624]], "relaxed_in": "r²SCAN", "starting_structure": "a measured one from the Crystallography Open Database"}, "values": {"host_band_gap_eV": 5.89, "stable_charges": [2, 0], "further_charges_may_be_stable": true, "transition_levels": [{"charges": "+2/0", "above_valence_band_eV": 3.07, "below_conduction_band_eV": 2.82}]}, "ground_state": {"method": "r²SCAN", "program": "our DFT code", "energy_above_hull_meV_per_atom": 0, "magnetic_order": "none"}, "notes_on_the_results": {"notes": ["Charges from +2 to −4 were calculated, in a supercell of 78 atoms whose images lie 10.0 Å apart. There, at one mean-value k-point, away from Γ, VASP relaxed 23 defect structures with PBEsol, and then, with r²SCAN, the best at each charge that the defect held. A relaxation stops, often at its first step in the second functional, once it is predicted to gain under 4 meV more in the first or 8 meV in the second, and that gain is counted. One that runs out of steps may have up to 50 meV left. The size correction (after Kumagai and Oba) uses a static permittivity of 10 to 29 by axis. Of three sites it is on the one that is lowest at a charge of +2, by 0.09 and 0.17 eV in PBEsol. Its other charges were started only there, and on another site its levels may differ. Of the four sites that O has, only three were calculated.", "The study in r²SCAN has these doubts. A charge more negative than −2 would be unusual for this defect, and isn't counted. Whether a charge more negative than 0 is stable isn't known, since that turns on an energy that this method can't give. The hybrid ran only on its structures, so a level beside a charge of −4 isn't settled here either.", "As the Fermi level rises through the gap, the defect's charge seems to go from +2 to 0, then −4. (+2/0) lies 3.07 eV above the valence-band top and 2.82 eV below the conduction-band bottom. It takes more than one electron at once (negative U), and there the charge +1 lies 0.31 eV higher. (0/−4) isn't settled, and came out 4.39 eV above the valence-band top and 1.50 eV below the conduction-band bottom. It takes more than one electron at once (negative U), and there the charge −1 lies 0.71 eV higher, −2 lies 0.40 eV higher and −3 lies 0.41 eV higher.", "Counting from the valence-band top, the study from r²SCAN's energies, in HSE06's gap of 4.8 eV, has (+2/0) at 2.18 eV; (0/−4) at 3.45 eV. That puts (+2/0) 2.57 eV and (0/−4) 1.30 eV below HSE06's conduction-band bottom. Not all of that study's levels are settled.", "At a charge of +2, one O atom nearby moves 1.1 Å, to lie between two empty sites, and then has 2 Te at 1.88 to 2.12 Å, while one other O atom moves 0.8 Å towards the site. At a charge of 0, its nearest Te (at first 1.88 Å away) moves about 0.1 Å inwards, and its nearest Zn (at first 2.00 Å away) moves about 0.15 Å outwards. At a charge of −4, one Te atom nearby moves 1.6 Å, into the empty site, and then has 1 Zn at 2.50 Å, 2 Te at 2.92 to 3.06 Å and 1 O at 2.97 Å.", "At a charge of −4, DD-RSH-CAM leaves a force of 1.7 eV/Å, net of any in the perfect cell, on an atom, so that state might gain up to some tenths of an eV by relaxing.", "At a charge of −4 the defect has more electrons than its kind usually holds. The extra electrons may be trapped on the host's atoms beside it, and no run shows whether they would be lower if trapped far away.", "At a charge of −4 it has in effect become Te on O's site beside a vacancy of Te. No barrier to that change was calculated, so a plain vacancy may persist, with other levels. Only the nearest neighbours are listed, so longer bonds may be left out."]}, "run_times": {"this_property": ["Our DFT code, r²SCAN DFPT permittivity and Born charges with their ground state (26 atoms, 24 k-points, further k-points of its own for the field's response): 16 s on 16 vCPUs (AMD EPYC).", "Our DFT code, RPA@r²SCAN dielectric matrix at one q-point with its ground state (26 atoms, 3 k-points, 1,604 empty bands, 150 eV screening cutoff): 45 s on 16 vCPUs (AMD EPYC).", "Our DFT code, DD-RSH-CAM single point (26 atoms, 16 k-points): 84 s on 16 vCPUs (AMD EPYC).", "Our DFT code, DD-RSH-CAM's screened stand-in single point with band energies (26 atoms, 16 k-points, bands at 4 k-points): 2.7 min on 16 vCPUs (AMD EPYC).", "Our DFT code, r²SCAN single point (26 atoms, 24 k-points): 10 s on 4 vCPUs (AMD EPYC 9R45).", "Our DFT code, HSE06 single point with band energies (26 atoms, 16 k-points, bands at 4 k-points): 2.2 min on 16 vCPUs (AMD EPYC).", "Our DFT code, r²SCAN single point with band energies (26 atoms, 60 k-points, bands at 4 k-points): 21 s on 4 vCPUs (Intel Xeon 6975P-C).", "Our DFT code, r²SCAN DFPT Γ-point phonons, permittivity and Born charges with their ground state (26 atoms, 24 k-points, further k-points of its own for the field's response): 78 s on 16 vCPUs (Intel Xeon).", "pydefect, finite-size charge corrections, 31 runs: 2 to 3 s each on 4 vCPUs (AMD EPYC), summing to 68 s.", "Its runs, timed or not, include those on the perfect crystal, and the semilocal search for the defect's structures."]}}